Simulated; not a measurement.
{"formula": "SrCrF6", "space_group": "C2/m", "property": "electric field gradients and quadrupole couplings", "method": {"name": "r²SCAN+U (U = 1 eV on Cr)", "program": "dft", "known_error": "In our tests on 74 crystals, none a known magnet or with a U, 83 quadrupole couplings lay typically 10% from the measured ones, but small ones can be far off, and in four salts with nearly degenerate d orbitals Fe's Mössbauer splittings were mostly 1.6 to 3 times too large."}, "notes": ["The gradients are for atoms at rest. Vzz is the tensor's principal value of largest size. A coupling is the size of eQVzz/h, for the isotope's tabulated quadrupole moment Q (Stone, IAEA, INDC(NDS)-0833, 2021). A site's number counts its element's sites in the structure's order.", "The gradients are those of the magnetic state, whose order, uneven filling of the orbitals or slight distortion can give a site a gradient or an asymmetry that the structure's symmetry forbids. Where it makes a site's atoms differ, the largest is given. An NQR line leaves out the hyperfine field of that order, which would split it.", "The remaining notes are on the crystal's structure and ground state.", "In our tests on five chlorides and bromides, the gap in r²SCAN with a U was up to 1.5 eV too narrow. We have tested no fluoride, whose gap may be several eV too narrow.", "r²SCAN+U can choose the wrong magnetic order, or give one to a crystal that really has none.", "With a U, an order of the d orbitals can distort a crystal far more than it really does."], "caution": "The crystal's structure or ground state is in some doubt; see the notes after the results.", "structure": {"cell": {"a": 6.209, "b": 7.191, "c": 4.6, "beta": 103.1}, "sites": [["Sr", "2a", 0, 0, 0], ["Cr", "2d", 0, 0.5, 0.5], ["F", "4i", 0.219, 0, 0.5764], ["F", "8j", 0.1013, 0.3251, 0.7798]], "relaxed_in": "r²SCAN+U (U = 1 eV on Cr)", "starting_structure": "a measured one from the Crystallography Open Database"}, "values": {"sites": {"Sr": {"Vzz_1e21_V_per_m2": -2.78, "asymmetry": 0.76, "isotope": "87Sr", "quadrupole_coupling_size_MHz": 20.5, "highest_NQR_line_MHz": 3.26}, "Cr": {"Vzz_1e21_V_per_m2": -10.9, "asymmetry": 0.3, "Vzz_axis": "at 74° to its shortest bond (to F)", "isotope": "53Cr", "quadrupole_coupling_size_MHz": 39.6, "highest_NQR_line_MHz": 20.1}, "F1": {"Vzz_1e21_V_per_m2": 10.2, "asymmetry": 0.47}, "F2": {"Vzz_1e21_V_per_m2": 8.94, "asymmetry": 0.5}}}, "ground_state": {"method": "r²SCAN+U", "program": "dft", "energy_above_hull_meV_per_atom": 0, "magnetic_order": "ferromagnetic", "kind_of_order_is_decided_in_this_method": false}, "notes_on_the_results": {"notes": ["By Löwdin's projections, Cr's d orbitals hold 3.94 electrons, and dxy + dx²−y² − (dxz + dyz)/2 − dz² is −0.51, with z along the axis of Vzz. These counts move charge from anions to cations, so they compare only between sites with like neighbours, and to about 0.03 electron. A positive imbalance makes Vzz more positive, but uneven p orbitals, which aren't counted, often outweigh it.", "The remaining notes are on the crystal's structure and ground state.", "The crystal's relaxation began in space group R-3m with 8 atoms in the primitive cell, and didn't keep that symmetry.", "The magnetic order is undecided, since the lowest states are too close to rank with confidence.", "The gap depends on the order: in r²SCAN+U and on the same k-points, another state, with opposed spins and no net moment, has a gap that is 0.14 eV wider.", "The electrons with a U may settle in several states, and this is the lowest that a search found in this cell."]}, "run_times": {"this_property": ["r²SCAN+U single point with electric field gradients (8 atoms, 384 k-points, spin-polarised): 8 s on 16 vCPUs (AMD EPYC).", "r²SCAN+U single point (8 atoms, 384 k-points, spin-polarised): 9 s on 16 vCPUs (AMD EPYC).", "Together these used 4.5 vCPU-minutes."]}}